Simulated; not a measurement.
{"material": "amorphous Ti₀.₇Y₀.₃O₁.₈₅ on AlGaAs₂", "family": "amorphous insulators on silicon, germanium and other cubic channels", "design": {"channel": "AlGaAs2", "host": "Ti", "guest": "Y", "share": 0.3, "nitrogen": 0}, "what": "one cell of amorphous Ti₀.₇Y₀.₃O₁.₈₅", "formula": "Ti24Y10O63", "method": "Quenched from the melt with the learned potential PET-MAD, which also gave the vibrations, and relaxed with its cell in r²SCAN (our DFT code). The gap with vibrations is from one snapshot, so its difference from the gap at rest is noisy. A gap is at Γ. It passes over one filled level for every 20 anions, and up to as many empty ones that are spread over fewer than ten atoms. The number of empty levels that are passed over is 2 in r²SCAN, 1 in HSE06, and in dielectric-dependent PBE0 1 at rest and 3 in the snapshot. So those four gaps may not all end on the same level. With 1 empty level passed over in each, and the same filled ones, the gaps would be 3.45, 4.68, 5.23 and 4.72 eV. Our DFT code is version 0.2.0, and VASP is version 6.6.1, in our patched build r10. PET-MAD gives forces in two ways, as the gradient of its energy and by a quicker direct prediction, which needn't agree with it. This cell was quenched with the gradient, and the glasses in the method's own check against measurements with the direct forces. The optical permittivity is from r²SCAN in VASP.", "check_against_measurements": {"summary": "This method failed its check, against internal photoemission from one group on 12 channels and photoemission from seven groups on silicon. Between channels, a change in the insulator's conduction edge over the channel's valence edge was 0.68 eV off (root mean square), where 0.5 was allowed and predicting no change gives 0.70. A change of insulator was 0.69 eV off for electrons, against 0.64, and 0.87 for holes, against 0.92. Without silica, both were about twice as far off as predicting no change. Against internal photoemission, the conduction edges of insulators other than silica lay 0.5 eV too low on silicon, on average, and 0.5 eV too high on germanium. Barriers for holes were 0.7 eV too high on average, and Al₂O₃'s and HfO₂'s on silicon 0.9 to 2.3 eV too high. Nine of the alloy channels weren't compared, SiGe among them. The channel's gap, which the barrier for electrons subtracts, is unchecked, as are the density, the permittivity and the bonds.", "properties": {}}, "caveats": ["By our own rule, a cell is partly crystallised if its cations' strongest Bragg peak is over half a perfect crystal's. Glassy ones have 0.15 to 0.4 of it, and some lie between.", "The hybrid's gaps of these glasses can miss those of real films by about 2 eV either way. Silica's is 9.9 eV against a measured 8.9 (Afanas'ev and Stesmans, 2000)."], "quench_ps": 13.8, "partly_crystallised": false, "density_g_cm3": 3.993, "optical_permittivity_zz": 4.396, "gap_ev": {"r2scan": 3.514, "hse06": 4.682, "dielectric_dependent_pbe0": 5.229, "dielectric_dependent_pbe0_with_vibrations": 4.853}, "cations": {"Ti": {"anions_around": 5.542, "median_bond_angstrom": 1.933}, "Y": {"anions_around": 7.0, "median_bond_angstrom": 2.338}}, "largest_force_left_ev_angstrom": 0.031, "structure_from_learned_potential": {"lattice_angstrom": [[10.895, 0.0, 0.0], [0.0, 10.895, 0.0], [0.0, 0.0, 10.895]], "sites_fractional": [["O", 0.7127, 0.8023, 0.3096], ["Y", 0.2632, 0.4463, 0.4576], ["O", 0.3246, 0.3159, 0.275], ["O", 0.9818, 0.5725, 0.1844], ["Ti", 0.43, 0.5446, 0.6819], ["Y", 0.0448, 0.6176, 0.6425], ["O", 0.4856, 0.1057, 0.2599], ["Ti", 0.4298, 0.4411, 0.2288], ["O", 0.3265, 0.9106, 0.659], ["O", 0.9027, 0.1429, 0.8995], ["Ti", 0.1648, 0.7015, 0.948], ["O", 0.6226, 0.5031, 0.9079], ["O", 0.7088, 0.0273, 0.1794], ["O", 0.4045, 0.69, 0.5214], ["O", 0.7046, 0.0255, 0.9043], ["Ti", 0.2308, 0.8944, 0.1445], ["Ti", 0.0465, 0.3241, 0.5806], ["Ti", 0.65, 0.2053, 0.2361], ["O", 0.6052, 0.5691, 0.6334], ["Ti", 0.7312, 0.8322, 0.8908], ["O", 0.165, 0.7234, 0.78], ["O", 0.4372, 0.1371, 0.5769], ["O", 0.4989, 0.8914, 0.3908], ["Ti", 0.7569, 0.6834, 0.6176], ["O", 0.3748, 0.2177, 0.0409], ["O", 0.0089, 0.6618, 0.9752], ["O", 0.2975, 0.7485, 0.0461], ["O", 0.0532, 0.4847, 0.4822], ["O", 0.2633, 0.5435, 0.6351], ["Y", 0.5505, 0.9048, 0.1817], ["O", 0.0992, 0.0055, 0.7912], ["O", 0.088, 0.9953, 0.5292], ["Ti", 0.2959, 0.7581, 0.6549], ["O", 0.457, 0.3984, 0.5543], ["O", 0.8399, 0.8171, 0.0842], ["O", 0.3138, 0.2245, 0.7684], ["O", 0.6963, 0.7997, 0.7298], ["O", 0.878, 0.0445, 0.4127], ["O", 0.4204, 0.4752, 0.0715], ["Y", 0.4818, 0.6492, 0.9808], ["Ti", 0.4506, 0.2656, 0.6858], ["Ti", 0.7363, 0.1634, 0.789], ["Ti", 0.6174, 0.4659, 0.4995], ["O", 0.7274, 0.3477, 0.5094], ["O", 0.8996, 0.894, 0.8465], ["O", 0.1847, 0.0853, 0.1796], ["Y", 0.0228, 0.1615, 0.2728], ["O", 0.5348, 0.5416, 0.3634], ["Ti", 0.4012, 0.7026, 0.3538], ["Y", 0.2324, 0.0898, 0.6396], ["O", 0.1134, 0.8789, 0.016], ["O", 0.5131, 0.7039, 0.2101], ["O", 0.6364, 0.1311, 0.4164], ["O", 0.8041, 0.25, 0.2931], ["O", 0.9539, 0.2687, 0.4527], ["O", 0.8982, 0.768, 0.5772], ["O", 0.1898, 0.5268, 0.9915], ["Ti", 0.0437, 0.4611, 0.0649], ["Ti", 0.8669, 0.6588, 0.0681], ["O", 0.1957, 0.2742, 0.5339], ["O", 0.4114, 0.6791, 0.7825], ["O", 0.0212, 0.2019, 0.6974], ["Ti", 0.6658, 0.6474, 0.296], ["O", 0.0321, 0.4269, 0.727], ["O", 0.3691, 0.9721, 0.112], ["O", 0.2932, 0.0268, 0.4199], ["O", 0.5945, 0.8173, 0.9896], ["Ti", 0.7866, 0.0973, 0.0404], ["Y", 0.9022, 0.4447, 0.3305], ["O", 0.9383, 0.0571, 0.1167], ["O", 0.7843, 0.1048, 0.64], ["O", 0.0965, 0.3101, 0.9539], ["O", 0.4321, 0.4236, 0.7907], ["O", 0.7074, 0.2336, 0.0694], ["Y", 0.2986, 0.3576, 0.9295], ["O", 0.3157, 0.5629, 0.3039], ["Ti", 0.7862, 0.1769, 0.4663], ["O", 0.8978, 0.4497, 0.9726], ["Y", 0.8699, 0.9105, 0.2616], ["O", 0.0338, 0.3485, 0.1992], ["O", 0.5839, 0.2153, 0.7709], ["O", 0.5708, 0.3453, 0.2497], ["O", 0.7501, 0.5893, 0.4454], ["Ti", 0.3373, 0.1551, 0.1788], ["Ti", 0.7687, 0.4918, 0.857], ["Y", 0.9341, 0.9605, 0.6446], ["Ti", 0.174, 0.8963, 0.4231], ["O", 0.2853, 0.8112, 0.2953], ["Ti", 0.013, 0.987, 0.9241], ["O", 0.8382, 0.5749, 0.707], ["O", 0.0743, 0.9039, 0.29], ["O", 0.8019, 0.3256, 0.7943], ["O", 0.7789, 0.6654, 0.9201], ["Ti", 0.9802, 0.2998, 0.8354], ["O", 0.7529, 0.5705, 0.1827], ["Ti", 0.465, 0.0454, 0.4265], ["O", 0.1668, 0.7585, 0.5299]]}, "structure_after_r2scan": {"lattice_angstrom": [[11.645, 0.032, 0.214], [0.032, 10.384, 0.156], [0.214, 0.156, 10.481]], "sites_fractional": [["O", 0.689, 0.8044, 0.3113], ["Y", 0.2883, 0.4429, 0.4573], ["O", 0.3517, 0.321, 0.287], ["O", 0.9986, 0.5942, 0.1675], ["Ti", 0.4402, 0.5312, 0.6757], ["Y", 0.018, 0.635, 0.6785], ["O", 0.5045, 0.1172, 0.249], ["Ti", 0.4407, 0.4446, 0.2039], ["O", 0.3117, 0.899, 0.613], ["O", 0.9562, 0.1021, 0.9277], ["Ti", 0.1741, 0.7048, 0.9552], ["O", 0.6328, 0.51, 0.9159], ["O", 0.7154, 0.0403, 0.1816], ["O", 0.389, 0.6622, 0.504], ["O", 0.7349, 0.0444, 0.9163], ["Ti", 0.2515, 0.9049, 0.1297], ["Ti", 0.0303, 0.3477, 0.571], ["Ti", 0.6591, 0.2232, 0.2348], ["O", 0.5994, 0.5676, 0.6132], ["Ti", 0.7325, 0.8447, 0.8735], ["O", 0.1872, 0.705, 0.7843], ["O", 0.4542, 0.1111, 0.5899], ["O", 0.4754, 0.8818, 0.3698], ["Ti", 0.7493, 0.6776, 0.6089], ["O", 0.3246, 0.2318, 0.0584], ["O", 0.0101, 0.7197, 0.9229], ["O", 0.3106, 0.7548, 0.0267], ["O", 0.0247, 0.5127, 0.4959], ["O", 0.2818, 0.5118, 0.6556], ["Y", 0.5642, 0.9178, 0.1675], ["O", 0.0939, 0.9635, 0.7569], ["O", 0.1007, 0.0066, 0.4837], ["Ti", 0.2937, 0.7375, 0.6452], ["O", 0.4628, 0.3818, 0.5489], ["O", 0.866, 0.8497, 0.0809], ["O", 0.3094, 0.2267, 0.7487], ["O", 0.6821, 0.7938, 0.7222], ["O", 0.8753, 0.06, 0.4325], ["O", 0.403, 0.4899, 0.0458], ["Y", 0.4875, 0.6625, 0.9595], ["Ti", 0.4595, 0.2471, 0.6959], ["Ti", 0.7126, 0.1716, 0.7948], ["Ti", 0.6231, 0.4393, 0.4951], ["O", 0.6777, 0.3075, 0.6019], ["O", 0.8847, 0.8887, 0.8068], ["O", 0.1936, 0.0574, 0.2098], ["Y", 0.0426, 0.1563, 0.3234], ["O", 0.5477, 0.5122, 0.3473], ["Ti", 0.3997, 0.7151, 0.3356], ["Y", 0.2383, 0.0918, 0.6078], ["O", 0.1302, 0.883, 0.0192], ["O", 0.5163, 0.6972, 0.1948], ["O", 0.6432, 0.1157, 0.4162], ["O", 0.7274, 0.3321, 0.3582], ["O", 0.9181, 0.2939, 0.4666], ["O", 0.8803, 0.7705, 0.5681], ["O", 0.1726, 0.5308, 0.0011], ["Ti", 0.0398, 0.4437, 0.0713], ["Ti", 0.8951, 0.682, 0.0545], ["O", 0.1619, 0.2826, 0.4941], ["O", 0.4177, 0.6836, 0.7629], ["O", 0.0161, 0.1906, 0.6878], ["Ti", 0.6623, 0.639, 0.2844], ["O", 0.0227, 0.4256, 0.7342], ["O", 0.3858, 0.9832, 0.1093], ["O", 0.3258, 0.0904, 0.4001], ["O", 0.601, 0.8322, 0.9787], ["Ti", 0.8334, 0.1036, 0.0658], ["Y", 0.9025, 0.48, 0.3339], ["O", 0.9415, 0.0696, 0.1833], ["O", 0.7758, 0.094, 0.6535], ["O", 0.0918, 0.3095, 0.9514], ["O", 0.4521, 0.4115, 0.7985], ["O", 0.7815, 0.2572, 0.1099], ["Y", 0.2865, 0.3698, 0.9142], ["O", 0.3289, 0.5659, 0.2892], ["Ti", 0.7629, 0.189, 0.4905], ["O", 0.9077, 0.476, 0.9839], ["Y", 0.8506, 0.9085, 0.2924], ["O", 0.0235, 0.3474, 0.2203], ["O", 0.5602, 0.1824, 0.8109], ["O", 0.5689, 0.3414, 0.167], ["O", 0.7465, 0.5774, 0.4405], ["Ti", 0.3416, 0.1498, 0.2029], ["Ti", 0.7745, 0.4948, 0.8771], ["Y", 0.9391, 0.9822, 0.6216], ["Ti", 0.1401, 0.8498, 0.4111], ["O", 0.2647, 0.813, 0.2918], ["Ti", 0.0134, 0.9308, 0.8985], ["O", 0.823, 0.5638, 0.7101], ["O", 0.0187, 0.8209, 0.3292], ["O", 0.8135, 0.3066, 0.8361], ["O", 0.7862, 0.6791, 0.926], ["Ti", 0.9818, 0.2728, 0.8374], ["O", 0.7782, 0.5916, 0.1825], ["Ti", 0.4731, 0.049, 0.4231], ["O", 0.1495, 0.7317, 0.5427]]}, "run_times": ["r²SCAN and HSE06 on the channel's crystal in our DFT code (8 atoms): 41 s on 16 vCPUs (AMD EPYC).", "melt and quench of the insulator on the channel with PET-MAD, 10 runs (231 atoms): 624 to 1,528 s each on 16 vCPUs (AMD EPYC, Intel Xeon).", "r²SCAN relaxation of the stack in our DFT code, 10 runs (231 atoms): 316 to 683 s each on 16 vCPUs (Intel Xeon).", "melt, quench and vibrations of the glass with PET-MAD, on its energy's gradient, 6 runs (97 atoms): 3,360 to 3,659 s each on 4 vCPUs (AMD EPYC).", "r²SCAN relaxation of the glass in our DFT code, 6 runs (97 atoms): 145 to 357 s each on 16 vCPUs (AMD EPYC).", "levels of the glass in our DFT code, once with HSE06 and twice with dielectric-dependent PBE0, 6 runs (97 atoms): 196 to 452 s each on 16 vCPUs (AMD EPYC, Intel Xeon)."]}